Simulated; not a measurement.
{"formula": "Y3NbO7", "space_group": "P-1", "property": "spin–orbit splittings at the band edges", "method": {"name": "r²SCAN with spin–orbit coupling", "program": "dft", "known_error": "In our tests on 11 semiconductors with no atom heavier than tellurium, r²SCAN's split-off energies were typically 5% under the measured ones (in Carrier and Wei, arXiv:cond-mat/0403409), while its gaps are usually too narrow, and its spin splittings have had only one test against measurement (Sakano et al., arXiv:1205.3005)."}, "notes": ["The bands, and so the gap, were made self-consistent with spin–orbit coupling, with no atom moved.", "The crystal has an inversion, which with time reversal keeps every level twofold, so no band's spins are split.", "Coordinates of k are in the reciprocal axes of the conventional cell.", "The remaining notes are on the crystal's structure and ground state.", "In a wide-gap oxide of Ti, V, Nb, Ta, Mo or W, the gap in r²SCAN is typically 0 to 15% below the measured edge of absorption, by our tests."], "values": {"r²SCAN_gap_without_the_coupling_eV": 3.41, "r²SCAN_gap_with_the_coupling_eV": 3.41, "valence_top_at": "Γ", "conduction_bottom_at": "zone-boundary point k = (0.5, 0, 0)", "valence_spin_splitting_meV": 0, "valence_spin_splitting_coefficient_α_eV_Å": 0, "conduction_spin_splitting_meV": 0, "conduction_spin_splitting_coefficient_α_eV_Å": 0}, "structure": {"cell": {"a": 6.329, "b": 6.445, "c": 7.541, "alpha": 73.21, "beta": 89.73, "gamma": 82.4}, "sites": [["Y", "2i", 0.2638, 0.4579, 0.3911], ["Y", "2i", 0.2634, 0.4631, 0.8838], ["Y", "2i", 0.4547, 0.993, 0.25], ["Nb", "1a", 0, 0, 0], ["Nb", "1b", 0, 0, 0.5], ["O", "2i", 0.0746, 0.6672, 0.6054], ["O", "2i", 0.0785, 0.6774, 0.0528], ["O", "2i", 0.0879, 0.9572, 0.2618], ["O", "2i", 0.2904, 0.0684, 0.5175], ["O", "2i", 0.2914, 0.071, 0.9492], ["O", "2i", 0.4426, 0.3476, 0.1649], ["O", "2i", 0.4602, 0.3609, 0.6594]], "relaxed_in": "r²SCAN", "starting_structure": "a guess, made by putting other elements into another crystal's structure, and relaxing or resizing it with learned potentials"}, "ground_state": {"method": "r²SCAN", "program": "dft", "energy_above_hull_meV_per_atom": 7, "magnetic_order": "none"}, "notes_on_the_results": {"notes": ["Without the coupling, neither edge is a threefold level that lies clear of the other bands, so no split-off energy is given."]}, "run_times": {"this_property": ["r²SCAN+SOC single point with band energies (22 atoms, 36 k-points, with a search for the band edges): 11 min on 16 vCPUs (AMD EPYC)."]}}